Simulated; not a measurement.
{"formula": "Sc2Mg2Hf3", "space_group": "Cmmm", "property": "orbital make-up of the electronic states", "method": {"name": "r²SCAN, with Löwdin's projections of the states", "program": "our DFT code", "known_error": "In our tests on 61 crystals, our DFT code and VASP agreed within 0.05 eV on a centre and 1 point on a share nine times in ten, but another choice of orbitals often changes a share by 10 to 60% of itself, and typically moves a centre by 0.1 eV, or by 0.3 for an early metal's d and 0.7 for a metal's p."}, "notes": ["Our DFT code projects the states on free atoms' orbitals, made orthogonal by Löwdin's method, and our own script averages over energy, so counts and shares are approximate.", "A shell's centre is the mean energy of the middle 80% of its filled states, over all its element's atoms, and its marks are the means around their 10% and 90% points. Its count includes its share of the bonds, so a formally empty shell has one too.", "Energies are from the Fermi level, and states are counted down to −17 eV. A shell may have gaps between its marks, so its centre is a mean and needn't be a level. Weight in a distant band can pull a mark far out, and the centre too.", "Densities of states are of both spins, and are converged to about 5%, except beside narrow peaks and in dips. Those at the Fermi level are averaged over about 0.1 eV, so beside a steep edge they take in its tail.", "The rest of the states lies in shells that aren't named, such as most elements' outer s, or in no orbital, as between the atoms. Most metals' empty p shells aren't projected on, so their neighbours' counts and shares take in part of that weight.", "The d shell of Sc is wide enough to take in part of the neighbours' states, so its weight in the filled states and at the Fermi level can be too high.", "These states are calculated without spin–orbit coupling, which would split Hf 5d."], "structure": {"cell": {"a": 3.12, "b": 34.171, "c": 3.094}, "sites": [["Sc", "4i", 0, 0.1359, 0], ["Mg", "4j", 0, 0.2908, 0.5], ["Hf", "2a", 0, 0, 0], ["Hf", "4j", 0, 0.4341, 0.5]], "relaxed_in": "r²SCAN", "starting_structure": "a calculated one from the Alexandria database"}, "values": {"filled_shells": {"Sc 3d": {"electrons_per_atom": 1.9, "centre_eV": -1.04, "lower_mark_eV": -2.6, "upper_mark_eV": -0.2}, "Hf 5d": {"electrons_per_atom": 3.1, "centre_eV": -1.49, "lower_mark_eV": -3.2, "upper_mark_eV": -0.3}}, "states_at_the_fermi_level_per_eV_per_atom": 1.13, "mean_states_per_eV_per_atom_in_ranges_from_the_fermi_level": {"−1.5 to 0 eV": 0.94, "−0.3 to 0 eV": 1.0, "0 to 0.3 eV": 1.18, "0 to 1.5 eV": 1.09}, "shares_at_the_fermi_level_percent": {"Sc 3d": 40, "Hf 5d": 37, "the rest": 23}, "states_at_the_fermi_level_per_eV_per_atom_of_its_element": {"Sc 3d": 1.59, "Hf 5d": 0.96}}, "ground_state": {"method": "r²SCAN", "program": "our DFT code", "energy_above_hull_meV_per_atom": 84, "magnetic_order": "none", "kind_of_order_is_decided_in_this_method": false}, "notes_on_the_results": {"notes": ["Within 1.5 eV of the Fermi level the density of states, per eV and atom and averaged over about 0.1 eV, is highest (1.39) at +1.25 eV. Within 1.5 eV of the Fermi level it is lowest (0.72) at −1.05 eV."]}, "run_times": {"this_property": ["Our DFT code, r²SCAN single point with density of states (7 atoms, 11×11×11 k-mesh, 21×21×21 k-mesh for the density of states): 1.9 min on 16 vCPUs (Intel Xeon)."]}}